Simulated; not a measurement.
{"material": "amorphous Si₁O₁.₂₂N₀.₅₂ on InGaAs₂", "family": "amorphous insulators on silicon, germanium and other cubic channels", "design": {"channel": "InGaAs2", "host": "Si", "guest": null, "share": 0.2, "nitrogen": 0.3}, "what": "one periodic stack of amorphous Si₁O₁.₂₂N₀.₅₂ and InGaAs₂(001), with two interfaces", "formula": "Ga24In24As40N36O82Si62", "method": "A stack is periodic, with two abrupt interfaces on InGaAs₂(001), and has no native oxide, interlayer, hydrogen or fixed charge. Both of the channel's faces end in Ga and In. The insulator has just enough extra anions to take the electrons of the faces' cut bonds. The channel is an unstrained, ordered cell of eight atoms, and not a random alloy. The insulator was melted and quenched between the faces by the learned potential PET-MAD, with every mass set to 25 u, under restraints that keep the channel whole, its back bonds free of anions, the anions apart and the film unpolarised. Then r²SCAN relaxed it for up to about eight steps at one k-point, with the channel's inner planes held, and lined up the two sides by the potentials at their atoms. The insulator's edges are medians over 6 cells of the glass alone, which PET-MAD quenched and r²SCAN relaxed. They are from PBE0 with 1/ε∞ of exact exchange, in one snapshot of PET-MAD's zero-point and 300 K vibrations. The channel's edges are HSE06's at r²SCAN's lattice, with the valence edge raised as spin–orbit coupling raises r²SCAN's. The code is our DFT code, but for the channel's lattice and spin–orbit shift and the glass's ε∞, which are VASP's.", "check_against_measurements": {"summary": "This method failed its check, against internal photoemission from one group on 12 channels and photoemission from seven groups on silicon. Between channels, a change in the insulator's conduction edge over the channel's valence edge was 0.68 eV off (root mean square), where 0.5 was allowed and predicting no change gives 0.70. A change of insulator was 0.69 eV off for electrons, against 0.64, and 0.87 for holes, against 0.92. Without silica, both were about twice as far off as predicting no change. Against internal photoemission, the conduction edges of insulators other than silica lay 0.5 eV too low on silicon, on average, and 0.5 eV too high on germanium. Barriers for holes were 0.7 eV too high on average, and Al₂O₃'s and HfO₂'s on silicon 0.9 to 2.3 eV too high. Nine of the alloy channels weren't compared, SiGe among them. The channel's gap, which the barrier for electrons subtracts, is unchecked, as are the density, the permittivity and the bonds.", "properties": {}}, "caveats": ["The potential feels no long-range field, and it sets where the ions near the interface end up, and so the interface's dipole. Melting eight pairs again in r²SCAN moved their mean barriers by up to 0.7 eV, and the standard errors leave that out.", "A stack has a gap if r²SCAN gives it over 0.3 eV at its one k-point. The others are averaged in, and the mean is unsound if they are the majority.", "By our own rule, a cell is partly crystallised if its cations' strongest Bragg peak is over half a perfect crystal's. Glassy ones have 0.15 to 0.4 of it, and some lie between.", "The hybrid's gaps of these glasses can miss those of real films by about 2 eV either way. Silica's is 9.9 eV against a measured 8.9 (Afanas'ev and Stesmans, 2000)."], "this_stack": {"electron_barrier_ev": 3.449, "hole_barrier_ev": 2.606, "r2scan_gap_at_one_k_point_ev": 1.056}, "mean_of_all_stacks": {"electron_barrier_ev": 3.582, "hole_barrier_ev": 2.473, "percent_with_a_gap": 60.0}, "partly_crystallised": false, "strongest_bragg_peak_of_the_cations": 0.182, "mean_atom_of_the_channel_faces": {"bonds_to_insulator_anions": 1.875, "bonds_to_insulator_cations": 0.125, "bonds_along_the_face": 0.0, "share_with_under_four_bonds": 0.125}, "largest_force_left_ev_angstrom": 0.059, "quench_ps": 13.8, "structure_from_learned_potential": {"lattice_angstrom": [[11.782, 0.0, 0.0], [0.0, 11.782, 0.0], [0.0, 0.0, 34.342]], "sites_fractional": [["Ga", 0.0422, 0.0143, 0.4169], ["In", 0.2653, 0.266, 0.4282], ["Ga", 0.9927, 0.4971, 0.417], ["In", 0.2695, 0.7968, 0.4358], ["Ga", 0.4773, 0.9967, 0.4283], ["In", 0.7669, 0.2624, 0.433], ["Ga", 0.4681, 0.4654, 0.4238], ["In", 0.7549, 0.7501, 0.435], ["As", 0.1189, 0.3697, 0.3844], ["As", 0.3899, 0.1354, 0.3825], ["As", 0.1255, 0.8627, 0.3812], ["As", 0.3813, 0.6354, 0.3928], ["As", 0.6204, 0.3706, 0.3869], ["As", 0.8892, 0.1268, 0.3878], ["As", 0.6101, 0.8672, 0.3907], ["As", 0.8835, 0.6413, 0.3825], ["Ga", 0.9993, 0.2479, 0.3417], ["In", 0.2565, 0.0056, 0.3422], ["Ga", 0.0002, 0.7514, 0.3396], ["In", 0.2543, 0.5075, 0.3444], ["Ga", 0.5039, 0.2525, 0.3414], ["In", 0.7457, 0.9944, 0.3458], ["Ga", 0.502, 0.7472, 0.3448], ["In", 0.7506, 0.5035, 0.3436], ["As", 0.1151, 0.125, 0.3002], ["As", 0.385, 0.375, 0.3002], ["As", 0.1151, 0.625, 0.3002], ["As", 0.385, 0.875, 0.3002], ["As", 0.6151, 0.125, 0.3002], ["As", 0.885, 0.375, 0.3002], ["As", 0.6151, 0.625, 0.3002], ["As", 0.885, 0.875, 0.3002], ["Ga", 0.0, 0.0, 0.2573], ["In", 0.25, 0.25, 0.2573], ["Ga", 0.0, 0.5, 0.2573], ["In", 0.25, 0.75, 0.2573], ["Ga", 0.5, 0.0, 0.2573], ["In", 0.75, 0.25, 0.2573], ["Ga", 0.5, 0.5, 0.2573], ["In", 0.75, 0.75, 0.2573], ["As", 0.1151, 0.375, 0.2144], ["As", 0.385, 0.125, 0.2144], ["As", 0.1151, 0.875, 0.2144], ["As", 0.385, 0.625, 0.2144], ["As", 0.6151, 0.375, 0.2144], ["As", 0.885, 0.125, 0.2144], ["As", 0.6151, 0.875, 0.2144], ["As", 0.885, 0.625, 0.2144], ["Ga", 0.0, 0.25, 0.1715], ["In", 0.25, 0.0, 0.1715], ["Ga", 0.0, 0.75, 0.1715], ["In", 0.25, 0.5, 0.1715], ["Ga", 0.5, 0.25, 0.1715], ["In", 0.75, 0.0, 0.1715], ["Ga", 0.5, 0.75, 0.1715], ["In", 0.75, 0.5, 0.1715], ["As", 0.1151, 0.125, 0.1286], ["As", 0.385, 0.375, 0.1286], ["As", 0.1151, 0.625, 0.1286], ["As", 0.385, 0.875, 0.1286], ["As", 0.6151, 0.125, 0.1286], ["As", 0.885, 0.375, 0.1286], ["As", 0.6151, 0.625, 0.1286], ["As", 0.885, 0.875, 0.1286], ["Ga", 0.002, 0.9946, 0.0794], ["In", 0.2461, 0.2538, 0.0871], ["Ga", 0.003, 0.4921, 0.0866], ["In", 0.2438, 0.7551, 0.0842], ["Ga", 0.5033, 0.9945, 0.0897], ["In", 0.7569, 0.2499, 0.0842], ["Ga", 0.5005, 0.5014, 0.0862], ["In", 0.7658, 0.7399, 0.0878], ["As", 0.1298, 0.3908, 0.0413], ["As", 0.3903, 0.1246, 0.0518], ["As", 0.1284, 0.8661, 0.0313], ["As", 0.3813, 0.626, 0.0436], ["As", 0.624, 0.3884, 0.0431], ["As", 0.893, 0.1366, 0.0358], ["As", 0.6377, 0.8833, 0.0512], ["As", 0.8987, 0.6166, 0.0438], ["Ga", 0.0706, 0.2406, 0.9957], ["In", 0.2768, 0.0253, 0.9966], ["Ga", 0.9993, 0.7227, 0.9906], ["In", 0.2741, 0.5005, 0.9913], ["Ga", 0.4892, 0.2665, 0.0098], ["In", 0.7021, 0.0581, 0.006], ["Ga", 0.5183, 0.7518, 0.0147], ["In", 0.7361, 0.5368, 0.9998], ["N", 0.0194, 0.6771, 0.9353], ["Si", 0.2841, 0.8475, 0.8698], ["Si", 0.7609, 0.8248, 0.8638], ["O", 0.5863, 0.493, 0.5133], ["Si", 0.6034, 0.6489, 0.5856], ["N", 0.661, 0.2601, 0.6349], ["O", 0.5297, 0.9998, 0.9198], ["O", 0.5527, 0.105, 0.7567], ["O", 0.2459, 0.1772, 0.6568], ["Si", 0.1057, 0.5412, 0.6489], ["Si", 0.1529, 0.7572, 0.6815], ["O", 0.9467, 0.951, 0.9379], ["O", 0.616, 0.6449, 0.6329], ["Si", 0.9581, 0.259, 0.7125], ["O", 0.7094, 0.922, 0.9527], ["Si", 0.8652, 0.5128, 0.4757], ["Si", 0.7562, 0.2226, 0.6683], ["O", 0.3719, 0.0245, 0.6954], ["Si", 0.8005, 0.3829, 0.7758], ["O", 0.2893, 0.753, 0.8372], ["Si", 0.3443, 0.7573, 0.6558], ["O", 0.1638, 0.2841, 0.955], ["Si", 0.7208, 0.9694, 0.6556], ["Si", 0.5241, 0.3078, 0.6499], ["O", 0.097, 0.079, 0.9834], ["Si", 0.361, 0.267, 0.5752], ["Si", 0.2361, 0.9619, 0.7929], ["Si", 0.9121, 0.1103, 0.6127], ["N", 0.2326, 0.9777, 0.5229], ["O", 0.5909, 0.643, 0.9769], ["Si", 0.1911, 0.5542, 0.8342], ["Si", 0.507, 0.8819, 0.6009], ["N", 0.1309, 0.5877, 0.6059], ["N", 0.8501, 0.5513, 0.8742], ["N", 0.8481, 0.8951, 0.83], ["Si", 0.046, 0.1375, 0.7712], ["O", 0.1591, 0.787, 0.4815], ["O", 0.621, 0.0698, 0.5375], ["Si", 0.8929, 0.811, 0.706], ["Si", 0.1511, 0.5473, 0.7421], ["Si", 0.4777, 0.9388, 0.6858], ["O", 0.0836, 0.3102, 0.7036], ["Si", 0.4182, 0.2692, 0.8741], ["O", 0.5788, 0.9066, 0.7899], ["O", 0.129, 0.0592, 0.4569], ["Si", 0.0298, 0.3987, 0.7951], ["Si", 0.7092, 0.5566, 0.5162], ["Si", 0.1812, 0.3061, 0.7369], ["Si", 0.301, 0.0245, 0.5636], ["O", 0.9538, 0.0833, 0.7996], ["O", 0.7481, 0.1755, 0.4837], ["O", 0.729, 0.0779, 0.8041], ["O", 0.1939, 0.8388, 0.7783], ["O", 0.9414, 0.3302, 0.8861], ["N", 0.0246, 0.8308, 0.6821], ["N", 0.2285, 0.5579, 0.9325], ["Si", 0.1464, 0.661, 0.9117], ["Si", 0.5548, 0.638, 0.9302], ["O", 0.5288, 0.0645, 0.837], ["Si", 0.6228, 0.1261, 0.4927], ["N", 0.3468, 0.1341, 0.9506], ["Si", 0.1492, 0.8572, 0.5207], ["Si", 0.5328, 0.4258, 0.5516], ["O", 0.1597, 0.06, 0.7765], ["Si", 0.5072, 0.5497, 0.6372], ["O", 0.9008, 0.6899, 0.7908], ["O", 0.8898, 0.6723, 0.7153], ["Si", 0.4887, 0.1305, 0.9416], ["N", 0.8529, 0.365, 0.5977], ["Si", 0.8408, 0.863, 0.9453], ["Si", 0.8855, 0.6344, 0.9163], ["O", 0.2309, 0.434, 0.7386], ["O", 0.2195, 0.7914, 0.9063], ["O", 0.7, 0.2017, 0.7105], ["O", 0.8478, 0.8716, 0.4707], ["N", 0.2122, 0.7836, 0.636], ["O", 0.488, 0.8767, 0.981], ["O", 0.2046, 0.052, 0.597], ["Si", 0.529, 0.9707, 0.8709], ["Si", 0.9541, 0.8635, 0.6384], ["Si", 0.2579, 0.0454, 0.4777], ["N", 0.3047, 0.1826, 0.4818], ["Si", 0.6203, 0.3744, 0.8322], ["O", 0.1734, 0.7788, 0.5583], ["Si", 0.8541, 0.4085, 0.8612], ["O", 0.9939, 0.5544, 0.4676], ["Si", 0.869, 0.8225, 0.7877], ["Si", 0.8471, 0.0442, 0.8249], ["N", 0.0193, 0.5075, 0.7588], ["Si", 0.1718, 0.1758, 0.6162], ["Si", 0.0448, 0.0471, 0.9409], ["O", 0.1538, 0.0277, 0.9112], ["O", 0.4086, 0.7447, 0.7775], ["O", 0.4434, 0.5672, 0.92], ["O", 0.3141, 0.1628, 0.8645], ["O", 0.7276, 0.351, 0.8642], ["O", 0.7964, 0.9296, 0.5464], ["O", 0.2802, 0.2144, 0.7288], ["O", 0.0856, 0.1678, 0.8601], ["O", 0.4418, 0.2768, 0.6126], ["Si", 0.342, 0.1605, 0.6902], ["N", 0.3703, 0.3479, 0.9864], ["N", 0.4916, 0.3289, 0.8394], ["Si", 0.9002, 0.5944, 0.7544], ["O", 0.9975, 0.7748, 0.606], ["O", 0.6412, 0.515, 0.8296], ["Si", 0.7184, 0.0309, 0.5665], ["O", 0.1184, 0.6315, 0.8655], ["O", 0.2284, 0.2767, 0.5898], ["N", 0.3386, 0.3507, 0.9066], ["O", 0.7914, 0.5115, 0.7577], ["N", 0.3415, 0.9525, 0.4511], ["O", 0.9774, 0.1608, 0.9281], ["O", 0.3972, 0.634, 0.6485], ["N", 0.3826, 0.3818, 0.4561], ["Si", 0.2775, 0.7323, 0.7907], ["O", 0.2197, 0.9667, 0.8444], ["O", 0.0116, 0.8986, 0.5263], ["O", 0.7069, 0.6385, 0.5545], ["N", 0.4117, 0.3509, 0.5386], ["O", 0.2835, 0.7774, 0.7006], ["O", 0.5514, 0.7767, 0.5761], ["O", 0.8048, 0.0869, 0.6535], ["Si", 0.5804, 0.1354, 0.7112], ["N", 0.7572, 0.6153, 0.4738], ["O", 0.0366, 0.4267, 0.6475], ["O", 0.9913, 0.13, 0.7275], ["O", 0.1191, 0.4397, 0.8279], ["O", 0.8623, 0.4122, 0.4413], ["O", 0.4896, 0.858, 0.723], ["N", 0.8831, 0.2831, 0.6718], ["O", 0.3711, 0.14, 0.5569], ["O", 0.829, 0.5683, 0.952], ["N", 0.4788, 0.2111, 0.6865], ["O", 0.9578, 0.9821, 0.6139], ["N", 0.517, 0.4388, 0.6646], ["Si", 0.4069, 0.2838, 0.4924], ["O", 0.3091, 0.5276, 0.8571], ["N", 0.8232, 0.7754, 0.9058], ["O", 0.4073, 0.9428, 0.5776], ["N", 0.0951, 0.275, 0.7772], ["O", 0.4107, 0.9002, 0.8725], ["O", 0.8731, 0.3059, 0.7459], ["O", 0.5096, 0.2003, 0.9022], ["O", 0.5346, 0.2299, 0.4892], ["N", 0.134, 0.6086, 0.694], ["Si", 0.3018, 0.277, 0.9501], ["Si", 0.5746, 0.8847, 0.9454], ["N", 0.8968, 0.3878, 0.8138], ["N", 0.8004, 0.1406, 0.5813], ["N", 0.2098, 0.6098, 0.7854], ["O", 0.8656, 0.1146, 0.8652], ["N", 0.5751, 0.1545, 0.9794], ["O", 0.6372, 0.3358, 0.5628], ["Si", 0.8847, 0.8973, 0.513], ["O", 0.6795, 0.3349, 0.7897], ["O", 0.5901, 0.0271, 0.4628], ["Si", 0.1982, 0.0966, 0.8723], ["O", 0.7109, 0.7158, 0.8415], ["Si", 0.1304, 0.7262, 0.5992], ["O", 0.65, 0.9611, 0.6074], ["Si", 0.5991, 0.0444, 0.796], ["Si", 0.9654, 0.1968, 0.883], ["Si", 0.4627, 0.867, 0.7681], ["O", 0.8167, 0.4654, 0.5173], ["Si", 0.3311, 0.4968, 0.9034], ["O", 0.8643, 0.8041, 0.986], ["Si", 0.7372, 0.2903, 0.5915], ["N", 0.454, 0.8563, 0.6464], ["N", 0.6071, 0.0083, 0.6836], ["Si", 0.9496, 0.3332, 0.6295], ["N", 0.8201, 0.8626, 0.6628], ["O", 0.3695, 0.9642, 0.7829], ["Si", 0.7109, 0.589, 0.8606], ["N", 0.5134, 0.5332, 0.5849], ["N", 0.0249, 0.2005, 0.6187], ["N", 0.8616, 0.8844, 0.7461], ["O", 0.5526, 0.7741, 0.919], ["O", 0.6543, 0.9132, 0.8702], ["O", 0.6493, 0.5861, 0.9026]]}, "structure_after_r2scan": {"lattice_angstrom": [[11.782, 0.0, 0.0], [0.0, 11.782, 0.0], [0.0, 0.0, 34.342]], "sites_fractional": [["Ga", 0.0425, 0.0123, 0.4163], ["In", 0.263, 0.2661, 0.428], ["Ga", 0.9891, 0.4979, 0.4179], ["In", 0.2692, 0.7957, 0.4367], ["Ga", 0.475, 0.9973, 0.4277], ["In", 0.7679, 0.2603, 0.4337], ["Ga", 0.4692, 0.4647, 0.4247], ["In", 0.7501, 0.7485, 0.435], ["As", 0.1153, 0.3702, 0.3851], ["As", 0.3885, 0.1364, 0.3822], ["As", 0.1257, 0.86, 0.3811], ["As", 0.3825, 0.6346, 0.3934], ["As", 0.6201, 0.3679, 0.3875], ["As", 0.89, 0.127, 0.3878], ["As", 0.6071, 0.8658, 0.3902], ["As", 0.882, 0.642, 0.3825], ["Ga", 0.9988, 0.2482, 0.3416], ["In", 0.2553, 0.0047, 0.3426], ["Ga", 0.9997, 0.751, 0.3395], ["In", 0.2534, 0.5064, 0.3452], ["Ga", 0.5036, 0.2527, 0.3413], ["In", 0.7457, 0.9944, 0.3465], ["Ga", 0.5004, 0.7463, 0.3443], ["In", 0.7494, 0.5021, 0.3443], ["As", 0.1151, 0.125, 0.3002], ["As", 0.385, 0.375, 0.3002], ["As", 0.1151, 0.625, 0.3002], ["As", 0.385, 0.875, 0.3002], ["As", 0.6151, 0.125, 0.3002], ["As", 0.885, 0.375, 0.3002], ["As", 0.6151, 0.625, 0.3002], ["As", 0.885, 0.875, 0.3002], ["Ga", 0.0, 0.0, 0.2573], ["In", 0.25, 0.25, 0.2573], ["Ga", 0.0, 0.5, 0.2573], ["In", 0.25, 0.75, 0.2573], ["Ga", 0.5, 0.0, 0.2573], ["In", 0.75, 0.25, 0.2573], ["Ga", 0.5, 0.5, 0.2573], ["In", 0.75, 0.75, 0.2573], ["As", 0.1151, 0.375, 0.2144], ["As", 0.385, 0.125, 0.2144], ["As", 0.1151, 0.875, 0.2144], ["As", 0.385, 0.625, 0.2144], ["As", 0.6151, 0.375, 0.2144], ["As", 0.885, 0.125, 0.2144], ["As", 0.6151, 0.875, 0.2144], ["As", 0.885, 0.625, 0.2144], ["Ga", 0.0, 0.25, 0.1715], ["In", 0.25, 0.0, 0.1715], ["Ga", 0.0, 0.75, 0.1715], ["In", 0.25, 0.5, 0.1715], ["Ga", 0.5, 0.25, 0.1715], ["In", 0.75, 0.0, 0.1715], ["Ga", 0.5, 0.75, 0.1715], ["In", 0.75, 0.5, 0.1715], ["As", 0.1151, 0.125, 0.1286], ["As", 0.385, 0.375, 0.1286], ["As", 0.1151, 0.625, 0.1286], ["As", 0.385, 0.875, 0.1286], ["As", 0.6151, 0.125, 0.1286], ["As", 0.885, 0.375, 0.1286], ["As", 0.6151, 0.625, 0.1286], ["As", 0.885, 0.875, 0.1286], ["Ga", 0.0006, 0.994, 0.0792], ["In", 0.2453, 0.2545, 0.0867], ["Ga", 0.0017, 0.4935, 0.0868], ["In", 0.2421, 0.7562, 0.0839], ["Ga", 0.5011, 0.9957, 0.0893], ["In", 0.7543, 0.2516, 0.0843], ["Ga", 0.4985, 0.5018, 0.0863], ["In", 0.7642, 0.742, 0.087], ["As", 0.1237, 0.3889, 0.0412], ["As", 0.3844, 0.1214, 0.0508], ["As", 0.1209, 0.8631, 0.0307], ["As", 0.376, 0.6227, 0.0437], ["As", 0.6167, 0.3846, 0.0429], ["As", 0.8859, 0.1352, 0.0353], ["As", 0.6333, 0.8833, 0.05], ["As", 0.891, 0.6116, 0.0433], ["Ga", 0.0595, 0.2369, 0.9964], ["In", 0.2672, 0.0211, 0.9961], ["Ga", 0.9866, 0.7186, 0.9899], ["In", 0.2665, 0.4974, 0.9908], ["Ga", 0.4806, 0.2642, 0.0089], ["In", 0.6944, 0.0575, 0.0044], ["Ga", 0.5109, 0.7511, 0.015], ["In", 0.7246, 0.5341, 0.9995], ["N", 0.0062, 0.6736, 0.9347], ["Si", 0.2711, 0.8439, 0.8697], ["Si", 0.747, 0.8195, 0.8635], ["O", 0.5795, 0.4915, 0.5131], ["Si", 0.5938, 0.6479, 0.5853], ["N", 0.6499, 0.2599, 0.6352], ["O", 0.5176, 0.9964, 0.9194], ["O", 0.5395, 0.1017, 0.7563], ["O", 0.236, 0.178, 0.6563], ["Si", 0.0928, 0.54, 0.6485], ["Si", 0.1419, 0.7548, 0.6807], ["O", 0.9344, 0.9467, 0.9383], ["O", 0.6062, 0.6445, 0.6326], ["Si", 0.946, 0.2542, 0.7126], ["O", 0.697, 0.9183, 0.952], ["Si", 0.8596, 0.5132, 0.4761], ["Si", 0.7444, 0.2207, 0.6685], ["O", 0.3603, 0.0243, 0.6948], ["Si", 0.7857, 0.3785, 0.7751], ["O", 0.2763, 0.7501, 0.837], ["Si", 0.3329, 0.7566, 0.655], ["O", 0.1534, 0.2803, 0.9563], ["Si", 0.7096, 0.9676, 0.6558], ["Si", 0.5136, 0.3091, 0.6501], ["O", 0.086, 0.0748, 0.9833], ["Si", 0.3526, 0.2669, 0.5749], ["Si", 0.2224, 0.9581, 0.7927], ["Si", 0.9015, 0.1093, 0.6127], ["N", 0.2267, 0.9776, 0.5223], ["O", 0.5781, 0.639, 0.9766], ["Si", 0.1761, 0.5511, 0.8339], ["Si", 0.4967, 0.8802, 0.6007], ["N", 0.1165, 0.587, 0.6056], ["N", 0.8344, 0.546, 0.8739], ["N", 0.8337, 0.8895, 0.8294], ["Si", 0.0323, 0.1336, 0.7714], ["O", 0.151, 0.7905, 0.4803], ["O", 0.6133, 0.0674, 0.5363], ["Si", 0.8814, 0.807, 0.7054], ["Si", 0.1376, 0.5442, 0.7418], ["Si", 0.4655, 0.9381, 0.6854], ["O", 0.0716, 0.3049, 0.7037], ["Si", 0.403, 0.2656, 0.8735], ["O", 0.565, 0.9023, 0.7893], ["O", 0.1295, 0.0622, 0.4552], ["Si", 0.0149, 0.3956, 0.7945], ["Si", 0.7021, 0.5555, 0.5162], ["Si", 0.1685, 0.3024, 0.7373], ["Si", 0.2925, 0.0244, 0.5634], ["O", 0.9399, 0.0785, 0.7995], ["O", 0.7468, 0.175, 0.4846], ["O", 0.7153, 0.0725, 0.8037], ["O", 0.1792, 0.8354, 0.7782], ["O", 0.9245, 0.3238, 0.8855], ["N", 0.0132, 0.8274, 0.6817], ["N", 0.2154, 0.5547, 0.9323], ["Si", 0.1332, 0.6576, 0.9114], ["Si", 0.5407, 0.6345, 0.9301], ["O", 0.5152, 0.06, 0.8366], ["Si", 0.6201, 0.127, 0.4921], ["N", 0.3369, 0.1311, 0.9508], ["Si", 0.1413, 0.8584, 0.5201], ["Si", 0.5254, 0.4249, 0.5516], ["O", 0.1463, 0.0568, 0.7768], ["Si", 0.497, 0.5497, 0.6369], ["O", 0.8839, 0.6836, 0.79], ["O", 0.8773, 0.668, 0.7143], ["Si", 0.4785, 0.1281, 0.941], ["N", 0.8434, 0.3612, 0.5981], ["Si", 0.828, 0.8583, 0.9449], ["Si", 0.8724, 0.6299, 0.9156], ["O", 0.2165, 0.4306, 0.7387], ["O", 0.207, 0.7876, 0.9062], ["O", 0.6882, 0.1993, 0.7106], ["O", 0.838, 0.8702, 0.4713], ["N", 0.2006, 0.7809, 0.6352], ["O", 0.4761, 0.8745, 0.9811], ["O", 0.1955, 0.0512, 0.5966], ["Si", 0.5164, 0.9664, 0.8705], ["Si", 0.9429, 0.8618, 0.638], ["Si", 0.256, 0.0454, 0.4773], ["N", 0.3032, 0.1823, 0.4814], ["Si", 0.6045, 0.3701, 0.8313], ["O", 0.1629, 0.7776, 0.5574], ["Si", 0.8385, 0.4031, 0.8605], ["O", 0.9879, 0.5558, 0.4683], ["Si", 0.8541, 0.8167, 0.787], ["Si", 0.8331, 0.0384, 0.8245], ["N", 0.0052, 0.504, 0.758], ["Si", 0.1624, 0.1752, 0.6156], ["Si", 0.0322, 0.0433, 0.9412], ["O", 0.1409, 0.024, 0.9112], ["O", 0.3941, 0.7411, 0.7767], ["O", 0.4297, 0.563, 0.9199], ["O", 0.2996, 0.1586, 0.8643], ["O", 0.7118, 0.3458, 0.8631], ["O", 0.7893, 0.9297, 0.5468], ["O", 0.2675, 0.2111, 0.7288], ["O", 0.0708, 0.1627, 0.86], ["O", 0.4316, 0.2796, 0.6127], ["Si", 0.3307, 0.1604, 0.69], ["N", 0.362, 0.3459, 0.9856], ["N", 0.4757, 0.3243, 0.8385], ["Si", 0.8859, 0.5893, 0.7533], ["O", 0.9863, 0.7754, 0.605], ["O", 0.625, 0.5107, 0.8296], ["Si", 0.7088, 0.0297, 0.5663], ["O", 0.1043, 0.6285, 0.8652], ["O", 0.2191, 0.2754, 0.5889], ["N", 0.3246, 0.3472, 0.9063], ["O", 0.7773, 0.5061, 0.7563], ["N", 0.3404, 0.9525, 0.451], ["O", 0.9644, 0.1564, 0.9281], ["O", 0.3865, 0.6339, 0.6472], ["N", 0.3797, 0.3819, 0.4559], ["Si", 0.2638, 0.7289, 0.7905], ["O", 0.2059, 0.9628, 0.8443], ["O", 0.0046, 0.9014, 0.5254], ["O", 0.6984, 0.6367, 0.5548], ["N", 0.4052, 0.3496, 0.5384], ["O", 0.2717, 0.7767, 0.6998], ["O", 0.5408, 0.775, 0.5757], ["O", 0.7931, 0.0848, 0.6537], ["Si", 0.5678, 0.1343, 0.711], ["N", 0.7501, 0.6138, 0.4738], ["O", 0.0267, 0.4238, 0.6478], ["O", 0.9789, 0.1252, 0.7276], ["O", 0.1031, 0.4375, 0.8276], ["O", 0.858, 0.4131, 0.4414], ["O", 0.4766, 0.8566, 0.7224], ["N", 0.8722, 0.2795, 0.6719], ["O", 0.3641, 0.1392, 0.5574], ["O", 0.8178, 0.5638, 0.9517], ["N", 0.4674, 0.2112, 0.6864], ["O", 0.9469, 0.9816, 0.6142], ["N", 0.5059, 0.44, 0.6648], ["Si", 0.4044, 0.2838, 0.4922], ["O", 0.2941, 0.524, 0.8568], ["N", 0.8101, 0.771, 0.9055], ["O", 0.3978, 0.941, 0.5771], ["N", 0.0806, 0.2714, 0.7772], ["O", 0.3975, 0.897, 0.8723], ["O", 0.8599, 0.3007, 0.7459], ["O", 0.4959, 0.197, 0.9012], ["O", 0.533, 0.2318, 0.4888], ["N", 0.1225, 0.6067, 0.6937], ["Si", 0.2911, 0.274, 0.9501], ["Si", 0.5617, 0.8815, 0.9452], ["N", 0.8815, 0.3843, 0.8132], ["N", 0.7891, 0.1395, 0.5819], ["N", 0.1949, 0.6071, 0.7853], ["O", 0.8512, 0.1072, 0.8653], ["N", 0.567, 0.1528, 0.978], ["O", 0.6289, 0.3345, 0.5628], ["Si", 0.877, 0.8977, 0.5131], ["O", 0.6644, 0.3315, 0.7889], ["O", 0.5896, 0.0312, 0.4609], ["Si", 0.1839, 0.0926, 0.8721], ["O", 0.6951, 0.711, 0.8415], ["Si", 0.1184, 0.7257, 0.5983], ["O", 0.6388, 0.9596, 0.6069], ["Si", 0.5851, 0.04, 0.7955], ["Si", 0.9501, 0.1907, 0.8829], ["Si", 0.4488, 0.8632, 0.7675], ["O", 0.8106, 0.4655, 0.5175], ["Si", 0.3169, 0.4931, 0.903], ["O", 0.8511, 0.7993, 0.9856], ["Si", 0.7271, 0.288, 0.5919], ["N", 0.4428, 0.8554, 0.6459], ["N", 0.5947, 0.0077, 0.6831], ["Si", 0.9402, 0.3301, 0.6298], ["N", 0.8086, 0.8601, 0.6623], ["O", 0.3555, 0.9604, 0.7823], ["Si", 0.6955, 0.5841, 0.8605], ["N", 0.5045, 0.5322, 0.5846], ["N", 0.0153, 0.1989, 0.6184], ["N", 0.8499, 0.8799, 0.7456], ["O", 0.5383, 0.7706, 0.919], ["O", 0.6414, 0.9088, 0.8699], ["O", 0.635, 0.582, 0.9026]]}, "definitions": "The barrier for holes is the channel's valence edge less the insulator's, and that for electrons is the insulator's conduction edge less the channel's. By our own rule, the glass's valence edge passes over one filled level for every 20 anions, which in oxides usually puts it 0.2 to 0.7 eV under the highest, and with nitrogen can put it further. Its conduction edge passes over up to as many empty levels that are spread over fewer than ten atoms.", "run_times": ["r²SCAN and HSE06 on the channel's crystal in our DFT code (8 atoms): 279 s on 16 vCPUs (AMD EPYC).", "melt, quench and vibrations of the glass with PET-MAD, 6 runs (118 atoms): 2,823 to 2,901 s each on 4 vCPUs (AMD EPYC).", "r²SCAN relaxation of the glass in our DFT code, 6 runs (118 atoms): 81 to 374 s each on 16 vCPUs (AMD EPYC, Intel Xeon).", "levels of the glass in our DFT code, once with HSE06 and twice with dielectric-dependent PBE0, 6 runs (118 atoms): 159 to 203 s each on 16 vCPUs (AMD EPYC).", "melt and quench of the insulator on the channel with PET-MAD, 10 runs (268 atoms): 665 to 4,477 s each on 16 vCPUs (AMD EPYC, Intel Xeon).", "r²SCAN relaxation of the stack in our DFT code, 10 runs (268 atoms): 229 to 863 s each on 16 vCPUs (AMD EPYC, Intel Xeon)."]}